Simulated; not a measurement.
{"formula": "Y2ScPd2", "space_group": "P4/mbm", "property": "plasma frequency and Fermi velocity", "method": {"name": "r²SCAN", "program": "The DFT code and BoltzTraP2 26.3.1", "known_error": "In our tests on 28 metals, its plasma frequencies missed the measured ones by 13% in the median and were mostly too high, most of all in the magnets Fe and FeSn, at 1.7 and 2.6 times the measured."}, "notes": ["BoltzTraP2 interpolated the bands from 612 irreducible k-points. The sums over the Fermi surface are at 300 K, without spin–orbit coupling. The plasma frequency is Drude's, unscreened. All electrons are taken to have one mean free path λ, which isn't calculated. Correlations that make electrons heavier are left out."], "values": {"plasma_frequency_eV": 2.34, "rms_fermi_velocity_1e5_m_per_s": 2.56, "resistivity_times_mean_free_path_1e-16_ohm_m2": 25.3, "lowest_plasma_frequency_eV": 1.88, "highest_plasma_frequency_eV": 3.06, "resistivity_times_mean_free_path_along_best_axis_1e-16_ohm_m2": 15.6, "resistivity_times_mean_free_path_along_worst_axis_1e-16_ohm_m2": 36.5}, "structure": {"cell": {"a": 7.487, "c": 4.06}, "sites": [["Y", "4g", 0.169, 0.669, 0], ["Sc", "2b", 0, 0, 0.5], ["Pd", "4h", 0.3655, 0.8655, 0.5]], "relaxed_in": "r²SCAN", "starting_structure": "a calculated one from the Open Quantum Materials Database"}, "ground_state": {"method": "r²SCAN", "program": "dft", "energy_above_hull_meV_per_atom": 33, "magnetic_order": "none"}, "notes_on_the_results": {"notes": ["The plasma frequency is 1.88 eV in the ab plane and 3.06 along c, with a root mean square of 2.34. On their own k-mesh, these sums have 0.73 states per eV and atom at the Fermi level.", "The resistivity times λ is 36.5 × 10⁻¹⁶ Ω m² in the ab plane and 15.6 along c, with a harmonic mean of 25.3."]}, "run_times": {"this_property": ["r²SCAN single point with band energies (10 atoms, 192 k-points, bands at 48 k-points): 19 s on 4 vCPUs (AMD EPYC).", "r²SCAN single point with band energies, 6 runs (10 atoms, 192 k-points): from 10 s (bands at 105 k-points) to 19 s (bands at 612 k-points) on 16 vCPUs (AMD EPYC), summing to 90 s.", "BoltzTraP2, band interpolation and Boltzmann transport, 4 runs (10 atoms, 10 bands): from 4 s (48 irreducible k-points) to 6 s (612 irreducible k-points) on 4 vCPUs (AMD EPYC), summing to 18 s.", "Together these used 26 vCPU-minutes."]}}